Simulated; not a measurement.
{"formula": "HfZrO4", "space_group": "P2_1", "property": "a dopant's or impurity's charge states, levels and formation energy", "of": {"defect": "Al on Zr's site"}, "series": ["Guests on Zr's site in HfZrO4 (P2_1)", "Al on Zr's site in different crystals"], "results": {"r²SCAN": {"method": {"name": "r²SCAN supercell at one k-point, searched from several starting structures in PBEsol, corrected for its size, and set against HSE06's band edges, with the energies of the states that are stable or nearly so from a larger supercell of 192 atoms", "program": "VASP 6.6.1 for the supercells and the alignment of the band edges, and our DFT code for the host's permittivities, gap in HSE06 and competing phases, with our own scripts for the search, the relaxations and the size correction", "known_error": "As it's run here, 23 levels of single acceptors were 0.20 eV from measured ones on average, or 48% of their mean depth, and mostly too deep. It gave no value for 1 more, which may be the harder ones. The tests of the method as it's run here weren't blind: the calculation, and our rules for which values count, were refined after results on those cases had been seen, though nothing was fitted to them. With earlier builds and no larger supercell, a blind test missed our pass mark on 15 acceptors, whose depths were 0.20 eV from measured ones on average (75% of the mean depth), and mostly too large. Formation energies were checked only for 8 interstitial 3d metals in Si, and were 0.43 eV (16%) from measured ones on average, and mostly too low.", "formation_energies": "They are VASP's, all raised by 0.03 eV, which is our DFT code's difference from it on single points at a charge of −1, each with its own elements. That is because VASP's PAW files here are lighter."}, "values": {"host_band_gap_in_HSE06_eV": 5.71, "stable_charges": [1, -1], "further_charges_may_be_stable": true, "transition_levels": [{"charges": "+1/-1", "above_valence_band_eV": 1.17, "below_conduction_band_eV": 4.53}], "formation_energy_with_fermi_level_at_valence_band_top_eV": {"+1": 1.45, "0": 2.7, "-1": 3.79}, "formation_energy_with_fermi_level_in_mid_gap_eV": 0.94, "growth_for_these_energies": {"favours_the_defect": "most", "chemical_potentials_from_elements_at_0_K_eV": {"Al": -6.62, "Zr": -9.04}, "in_equilibrium_with": ["the phases into which the crystal would decompose, in its place", "O₂ gas at 1000 K and 1 bar", "solid Al₂O₃ from the Materials Project", "solid ZrO₂ from the Materials Project"]}, "capture_of_a_carrier": {"charge_before": 0, "captures": "electron", "zero_phonon_line_eV": 4.61, "relaxation_energy_eV": 1.29, "mean_phonon_energy_meV": 54, "huang_rhys_factor": 23.8, "classical_barrier_to_nonradiative_capture_eV": 2.14, "emission_peak_if_radiative_eV": 3.32, "emission_width_at_300_K_eV": 0.7}}, "bader_charges": {"method": "Bader's partition of r²SCAN's density in our DFT code, on VASP's structures and spins, in units of e. They are usually much smaller than formal charges.", "by_the_cell's_charge": {"+1": {"guest": 2.6, "atom_that_it_replaces": 2.69, "nearest_neighbours": [{"element": "O", "count": 5, "mean_charge": -1.33, "in_the_perfect_crystal": -1.36}]}, "−1": {"guest": 2.59, "atom_that_it_replaces": 2.69, "nearest_neighbours": [{"element": "O", "count": 6, "mean_charge": -1.44, "in_the_perfect_crystal": -1.36}]}}}, "second_code": {"method": "Our DFT code repeated the stable states in r²SCAN as single points on VASP's structures and spins, with its own PAW files and its own energies of the elements. It then searched each for a lower electronic state, with the spin free and the atoms held. The structures, the band edges, any change in a larger supercell and any hydrogen-like estimate are taken from the first calculation, so those aren't checked.", "levels_above_valence_band": {"(+1/−1)": {"VASP_eV": 1.17, "dft_eV": 1.2, "difference_as_percent_of_the_gap": 0.4}}, "formation_energy_from_the_elements_in_mid_gap": {"VASP_eV": 3.34, "dft_eV": 3.37, "difference_as_percent": 0.7}, "search_by_charge": {"+1": "It found no state more than 0.05 eV lower.", "−1": "It found no state more than 0.05 eV lower."}}, "g0w0": {"method": "Our DFT code ran G₀W₀ from r²SCAN, without spin–orbit coupling, on the host's own cell, with a k-mesh of 3×3×3, and on the defect's closed shells, with the supercell's 96 sites and one k-point. A closed shell's quasiparticle gives the level with the atoms held, and our own code corrects that for the cell's size, taking its charge as a point. VASP's energy of the relaxation that follows is added where an electron leaves, and subtracted where one arrives. A level that takes several electrons at once is the mean of its steps. These levels weren't converged in the cell's size or checked against measurements, and a d or f level can depend strongly on the functional from which G₀W₀ starts.", "host's_gap_eV": 6.01, "levels": {"(+1/−1)": {"r²SCAN's_level_as_percent_of_HSE06's_gap": 21, "no_value_in_G₀W₀": "Some of the charge went to a band."}}}}, "HSE06": {"method": {"name": "HSE06 supercell at one k-point, with the atoms relaxed from where r²SCAN left them after a search in PBEsol, and corrected for its size, with r²SCAN's changes of energy in a larger supercell of 192 atoms", "program": "Our DFT code, after the semilocal runs in VASP 6.6.1, with our own scripts for the search, the relaxations and the size correction", "known_error": "As it's run here, 22 levels of single acceptors were 0.12 eV from measured ones on average, or 29% of their mean depth. It gave no value for 2 more, which may be the harder ones. The tests of the method as it's run here weren't blind: the calculation, and our rules for which values count, were refined after results on those cases had been seen, though nothing was fitted to them."}, "values": {"host_band_gap_eV": 5.74, "stable_charges": [1, -1], "transition_levels": [{"charges": "+1/-1", "above_valence_band_eV": 1.33, "below_conduction_band_eV": 4.4}], "further_charges_may_be_stable": true}}, "DD-RSH-CAM": {"method": {"name": "DD-RSH-CAM supercell at one k-point, with the atoms relaxed from where r²SCAN left them after a search in PBEsol, and corrected for its size, with r²SCAN's changes of energy in a larger supercell of 192 atoms", "program": "Our DFT code, after the semilocal runs in VASP 6.6.1, with our own scripts for the search, the relaxations and the size correction", "known_error": "As it's run here, 20 levels of single acceptors were 0.53 eV from measured ones on average, or 122% of their mean depth, and mostly too deep. We count that as a miss. It gave no value for 4 more, which may be the harder ones. The tests of the method as it's run here weren't blind: the calculation, and our rules for which values count, were refined after results on those cases had been seen, though nothing was fitted to them."}, "values": {"host_band_gap_eV": 6.72, "stable_charges": [1, -1], "transition_levels": [{"charges": "+1/-1", "above_valence_band_eV": 2.06, "below_conduction_band_eV": 4.66}], "further_charges_may_be_stable": true}}}, "formation_energy_from_the_elements_in_mid_gap": {"about": "The guest comes from its element at 0 K, and any atom that it replaces returns to its own, so no compound limits their chemical potentials. The Fermi level is in the middle of HSE06's gap, and each method has its own lowest charge there. The elements have r²SCAN's structures and magnetic orders in each method, but for weak moments and moves worth under 0.05 eV, and any change that r²SCAN found in a larger supercell is added in each. Unless it's noted otherwise, the r²SCAN and rev-vdW-DF2 values are VASP's, shifted by our DFT code's difference from it on single points in r²SCAN. The HSE06 value comes from the same code and supercells as its levels, with no dispersion forces. The rev-vdW-DF2 value comes from single points in VASP on r²SCAN's structures and spins, at each charge within 0.5 eV of the lowest in r²SCAN. HSE06's and rev-vdW-DF2's formation energies haven't been checked against measurements. HSE06's value rests on elemental Zr, and a hybrid is poorly suited to a metal with partly filled d bands.", "r²SCAN": {"program": "VASP, shifted towards our DFT code", "charge": -1, "energy_eV": 3.37}, "HSE06": {"program": "our DFT code", "charge": -1, "energy_eV": 3.44, "by_charge_with_fermi_level_at_valence_band_top_eV": {"+1": 3.64, "−1": 6.31}}, "rev-vdW-DF2": {"program": "VASP, shifted towards our DFT code", "charge": -1, "energy_eV": 3.06}, "agreement": {"on_the_sign": "they agree", "spread_eV": 0.38, "spread_as_percent_of_the_mean_size": 12}}, "explaining_quantities": {"about": "These are for the first supercell, and the charges that came out stable, except those whose energy is only an estimate. Each functional relaxes from the last one's structure, and stops once it's predicted to gain under 8 meV more (16 in r²SCAN, after its first step), so distances may be a few hundredths of an Å off its own minimum, or still the last one's. One k-point can split bonds that should be equal, by as much as 6% for a soft centre in a narrow gap, and so a splitting of that size doesn't show a real distortion. A guest's move off its site may be false too. Orbitals are Kohn–Sham ones at the supercell's one k-point, which misses the band edges, and count from that functional's own valence-band top with no correction for the cell's charge, so they aren't transition levels. The nearest atoms needn't all be bonded.", "host_band_edges_on_r²SCAN's_structure_with_the_mean_potentials_aligned": {"r²SCAN": {"valence_band_top_eV": 0.0, "conduction_band_bottom_eV": 4.57}, "HSE06": {"valence_band_top_eV": -0.73, "conduction_band_bottom_eV": 4.98}}, "host_static_permittivity_in_r²SCAN_principal_values": [20.5, 24.6, 25.8], "r²SCAN": {"moments_and_shares": "within VASP's atomic spheres", "nearest_atoms_of_the_replaced_atom_Å": {"O": [2.04, 2.14, 2.14, 2.15, 2.17, 2.27, 2.27]}, "by_charge": {"+1": {"nearest_atoms_Å": {"O": [1.84, 1.87, 1.87, 1.93, 2.0, 2.28, 2.7]}, "guest_off_its_site_Å": 0.45, "largest_move_of_a_host_atom_Å": 1.02, "the_cell's_moment_μB": 0, "highest_filled_orbital": {"eV": -0.07, "percent_on_the_guest": 0}, "lowest_empty_orbital": {"eV": 3.56, "percent_on_the_guest": 0}}, "-1": {"no_atom_moved_in_this_functional": true, "nearest_atoms_Å": {"O": [1.91, 1.92, 1.99, 2.03, 2.05, 2.17, 2.83]}, "guest_off_its_site_Å": 0.25, "largest_move_of_a_host_atom_Å": 0.32, "the_cell's_moment_μB": 0, "highest_filled_orbital": {"eV": 0.02, "percent_on_the_guest": 0}, "lowest_empty_orbital": {"eV": 4.63, "percent_on_the_guest": 0}}}}, "HSE06": {"moments_and_shares": "Hirshfeld's and Voronoi's, in our DFT code", "nearest_atoms_of_the_replaced_atom_Å": {"O": [2.04, 2.13, 2.14, 2.15, 2.16, 2.25, 2.26]}, "by_charge": {"+1": {"nearest_atoms_Å": {"O": [1.86, 1.87, 1.93, 1.99, 2.26, 2.73]}, "guest_off_its_site_Å": 0.46, "largest_move_of_a_host_atom_Å": 1.04, "the_cell's_moment_μB": 0, "highest_filled_orbital": {"eV": -0.08, "percent_on_the_guest": 0}, "lowest_empty_orbital": {"eV": 5.42, "percent_on_the_guest": 1}}, "-1": {"nearest_atoms_Å": {"O": [1.9, 1.91, 1.98, 2.02, 2.04, 2.15, 2.84]}, "guest_off_its_site_Å": 0.26, "largest_move_of_a_host_atom_Å": 0.32, "the_cell's_moment_μB": 0, "highest_filled_orbital": {"eV": -0.02, "percent_on_the_guest": 0}, "lowest_empty_orbital": {"eV": 5.82, "percent_on_the_guest": 0}}}}, "DD-RSH-CAM": {"moments_and_shares": "Hirshfeld's and Voronoi's, in our DFT code", "nearest_atoms_of_the_replaced_atom_Å": {"O": [2.03, 2.12, 2.12, 2.13, 2.16, 2.25, 2.29]}, "by_charge": {"+1": {"nearest_atoms_Å": {"O": [1.82, 1.84, 1.87, 1.91, 1.98, 2.28, 2.8]}, "guest_off_its_site_Å": 0.47, "largest_move_of_a_host_atom_Å": 1.08, "the_cell's_moment_μB": 0, "highest_filled_orbital": {"eV": -0.07, "percent_on_the_guest": 0}, "lowest_empty_orbital": {"eV": 6.66, "percent_on_the_guest": 1}}, "-1": {"nearest_atoms_Å": {"O": [1.89, 1.92, 1.99, 2.01, 2.02, 2.15, 2.87]}, "guest_off_its_site_Å": 0.25, "largest_move_of_a_host_atom_Å": 0.34, "the_cell's_moment_μB": 0, "highest_filled_orbital": {"eV": -0.04, "percent_on_the_guest": 0}, "lowest_empty_orbital": {"eV": 6.82, "percent_on_the_guest": 0}}}}}, "structure": {"host": {"relaxed_in": "r²SCAN", "relaxed_by": "our DFT code", "cell": {"a": 5.051, "b": 5.078, "c": 5.266, "beta": 90.03}, "sites": [["Hf", "2a", 0.2324, 0, 0.032], ["Zr", "2a", 0.234, 0.501, 0.4687], ["O", "2a", 0.0368, 0.2497, 0.7328], ["O", "2a", 0.0386, 0.7501, 0.7708], ["O", "2a", 0.428, 0.1385, 0.3663], ["O", "2a", 0.4337, 0.6431, 0.1328]], "starting_structure": "an ordered model of a disordered alloy, made by putting other elements into a structure from the Materials Project or the Crystallography Open Database and relaxing it with the learned potential PET-OMat"}, "defect_in_r²SCAN": {"supercell_vectors_Å": [[-0.005, 0.0, 10.532], [10.099, 0.0, 5.265], [-0.002, 10.155, 5.266]], "the_16_nearest_atoms_from_the_guest_by_charge_Å": {"+1": [["O", -0.75, -0.83, 1.45], ["O", -1.13, -0.96, -1.14], ["O", 1.51, 1.1, 0.13], ["O", 1.16, -1.49, -0.39], ["O", -1.03, 1.5, -0.82], ["O", 1.4, 1.13, -1.4], ["O", -0.87, 1.7, 1.91], ["Zr", -2.13, -2.2, 0.49], ["Hf", 0.26, -2.23, -2.15], ["O", 1.88, -1.37, 2.21], ["Hf", -2.12, 0.33, -2.46], ["O", -3.1, 1.02, 1.05], ["Hf", -2.11, 0.34, 2.81], ["Zr", -2.08, 2.83, 0.51], ["Hf", 0.18, 2.92, -2.09], ["Zr", 2.89, -2.2, 0.48]], "-1": [["O", 0.87, -1.65, -0.4], ["O", 1.42, 0.81, 1.01], ["O", 0.91, 0.84, -1.57], ["O", -1.05, -0.97, 1.44], ["O", -1.36, 1.34, -0.74], ["O", -1.46, -1.13, -1.14], ["O", -1.31, 1.57, 1.95], ["Hf", -0.12, -2.39, -2.15], ["O", 1.56, -1.69, 2.25], ["Hf", -0.13, 2.63, -2.07], ["Zr", -2.44, -2.31, 0.46], ["Hf", -2.47, 0.14, -2.43], ["Zr", 2.56, -2.4, 0.46], ["Hf", 2.57, 0.14, -2.46], ["O", 0.86, 3.44, -0.38], ["Zr", -2.46, 2.64, 0.5]]}}}, "notes": {"on all the methods": ["Charges from +1 to −1 were calculated, in a supercell of 96 atoms whose images lie 10.5 Å apart. There, at one mean-value k-point, away from Γ, VASP relaxed 46 defect structures with PBEsol, and then, with r²SCAN, the best at each charge that the defect held. A relaxation stops, often at its first step in the second functional, once it is predicted to gain under 4 meV more in the first or 8 meV in the second (16 after its first step), and that gain is counted. One that runs out of steps may have up to 50 meV left. The size correction (after Kumagai and Oba) uses a static permittivity of 20 to 26 by axis. Of the structures in PBEsol, 20 began from random distortions, at charges of +1, 0 and −1, and eight of these came to no usable end. Where PBEsol left other forms near the best there, the lowest few were relaxed in r²SCAN too. That stage found no clearly lower state that is counted.", "This Al has no valence electron left to give once the defect's charge is −1, so at +1 the further holes are on the host's atoms.", "Only the nearest neighbours are listed, so longer bonds may be left out.", "Every value leaves out spin–orbit coupling, which in r²SCAN narrows the host's gap by 0.03 eV (1%).", "The host was relaxed with its symmetry kept. On a coarser k-mesh that both codes took, VASP's gap with the supercell's PAW files differs from our DFT code's in HSE06 by −0.027 eV (−0.5%), and in DD-RSH-CAM by −0.045 eV (−0.7%). The conduction-band bottom is set by our DFT code's gap, so depths below it from VASP's cells would change by as much against VASP's own.", "DD-RSH-CAM's share of exact exchange comes from the electronic permittivity in r²SCAN, and wasn't made self-consistent. Fitted to the screening in the random-phase approximation on r²SCAN's bands, its inverse range is 1.51 Å⁻¹.", "The search can still miss a lower structure. In 91 settled defects of a random sample, twelve further random starting structures at each charge that they held lowered the least energy at some Fermi level by over 0.1 eV in 11, in r²SCAN's first supercell. The median of those falls was 0.4 eV (17% of the gap), and the largest 1.9 eV. Counting unstable charges too, 27 of 424 states fell by over 0.1 eV. This record's values include no such further random structures.", "To scale any error here, 0.1 eV is 1.8% of this crystal's gap in HSE06. The tests and other runs of ours that the methods' notes cite mostly used earlier builds of the programs."], "on r²SCAN": ["Aligned by the mean electrostatic potential, HSE06's valence-band top lies 0.73 eV below r²SCAN's, and its conduction-band bottom 0.41 eV above r²SCAN's, whose gap is 4.57 eV with the supercell's settings. Unless it is said below, a deep level stays put while those edges move, so its depth changes by that edge's shift.", "With r²SCAN, VASP also relaxed the states that are stable or nearly so in a larger supercell, of 192 atoms whose images lie 14.3 Å apart, and corrected them likewise. That changed their energies by 0.00 eV at +1, +0.02 eV at 0 and +0.03 eV at −1. The results include those changes, while the structures and the relaxation that follows a capture are the first cell's. Any other charge takes the change of the nearest one that was repeated. Counting from the valence-band top, the first cell alone gave (+1/−1) at 1.16 eV.", "The level (+1/−1) takes more than one electron at once, but there the charge 0 lies 0.08 eV higher, so near that a negative U isn't shown.", "At a charge of −1, it has 6 O at 1.91 to 2.17 Å, where Zr had 7 O at 2.04 to 2.26 Å (of which 1 O is now 2.83 Å away), and lies 0.3 Å off the site. At a charge of +1, it has 6 O at 1.84 to 2.28 Å, where Zr had 7 O at 2.04 to 2.26 Å (of which 1 O is now 2.70 Å away), and lies 0.5 Å off the site, and one O atom has moved 1.0 Å off its site, and two O have formed a bond of 1.53 Å.", "These energies put the crystal 19 meV per atom above its competing phases of other formulas, which is within the functional's error, so it is taken as level with them, which narrows the chemical potentials' range or fixes them.", "At a charge of 0 the defect can capture an electron from the conduction-band bottom, which frees 4.61 eV. The atoms then move, by 2.4 amu^½ Å in mass-weighted distance, and give 1.29 eV to phonons, so the emission peaks at 3.32 eV. Of that relaxation, 0.32 eV is the correction for the cell's size, mostly for the ions' polarisation beyond it. The motion and its forces are only those within the cell. By the forces that set off that motion, the phonons' mean energy is 54 meV, and so the Huang–Rhys factor is 24. That makes the band 0.62 eV wide at half its height in the cold, and 0.70 eV at 300 K. The two states' parabolas cross 2.1 eV up, which is the classical barrier to capture without light. Any error in HSE06's gap passes into these energies. This capture is at the level (0/−1), 1.09 eV above the valence-band top and 4.61 eV below the conduction-band bottom. That isn't among the levels above, since the state at a charge of 0 misses being stable by 0.08 eV where it comes nearest. In that state, with one unpaired electron and 59% of the atoms' spin on one O, it has 6 O at 1.91 to 2.00 Å, where Zr had 7 O at 2.04 to 2.26 Å (of which 1 O is now 2.83 Å away), and lies 0.3 Å off the site. Stiff modes rule the phonons' mean energy, so the Huang–Rhys factor is a lower bound. The electron is taken from its band's edge, though by this method it first traps itself in this crystal, by 0.38 eV, which would lower the zero-phonon line by as much. In our tests of an earlier version of this method in GaN, emission peaks were 0.15 to 0.9 eV too low, or 4 to 26% of its gap.", "O₂ is taken as no richer than at 1000 K and 1 bar, and all else is at 0 K. With the Fermi level less than 1.91 eV below the conduction-band bottom its energy is below zero, so it would form until it had pushed the Fermi level back.", "HSE06 often makes so wide a gap too narrow, by a few tenths of an eV or, in the widest, by over 2 eV, so levels may lie further from one edge or both than is given, and one just inside the true gap may be missed. The edges' error also passes into the formation energies of charged states, and of those with a shallow or localised carrier.", "The chemical potentials rest on energies at 0 K in r²SCAN, by our DFT code, of the elements, the host and any competing phases, each relaxed within its symmetry and searched for lower magnetic states in small cells. Those phases were picked from lists of known and predicted crystals by earlier calculations and learned potentials' estimates, so one may have been missed. Unmeasured cells that seem to be only the host with a little of the guest weren't counted.", "Between the charges +1 and −1 this Al's Bader charge changes by only 0.01 e, so the carriers that make that difference probably lie mostly on the host's atoms."], "on HSE06": ["Our DFT code then relaxed the perfect cell and three of the defect's structures in HSE06, on the same lattice. The perfect cell's atoms moved by up to 0.02 Å, which gained 0.13 eV, and the defect's structures were given the same moves beforehand. The valence-band top and the gap of 5.74 eV are HSE06's by our DFT code for the crystal's own cell, whose atoms were relaxed likewise, but on a k-mesh and with its symmetry kept. That widened the gap by 0.03 eV.", "At each structure's end our DFT code searched for a lower electronic state, with the net spin free. The atoms were held in that search, so it can miss a state that is lower only once they have moved. For the states that count it found none more than 0.03 eV lower.", "With r²SCAN, VASP also relaxed the states that are stable or nearly so in a larger supercell, of 192 atoms whose images lie 14.3 Å apart, and corrected them likewise. That changed their energies by 0.00 eV at +1, +0.02 eV at 0 and +0.03 eV at −1. HSE06 wasn't run in that cell, and its energies at those charges are given the same changes. Any other charge takes the change of the nearest one that was repeated.", "As the Fermi level rises through the gap, the defect's charge goes from +1 to −1. (+1/−1) lies 1.33 eV above the valence-band top and 4.40 eV below the conduction-band bottom. It takes more than one electron at once (negative U), and there the charge 0 lies 0.30 eV higher.", "Counting from the valence-band top, the study from r²SCAN's energies, in HSE06's gap of 5.71 eV on r²SCAN's structure, has (+1/−1) at 1.17 eV.", "At a charge of −1, it has 6 O at 1.90 to 2.15 Å, where Zr had 7 O at 2.03 to 2.26 Å (of which 1 O is now 2.84 Å away), and lies 0.3 Å off the site.", "The defect's own relaxation in HSE06 gained 0.04 eV at +1, 0.04 eV at 0 and 0.01 eV at −1.", "The following capture's numbers are only for information, and aren't settled, since one of its two states isn't counted as stable. At a charge of 0 the defect can capture an electron from the conduction-band bottom, which frees 4.70 eV. The atoms then move, by 3.0 amu^½ Å in mass-weighted distance, and give 1.52 eV to phonons, so the emission peaks at 3.18 eV. Of that relaxation, 0.34 eV is the correction for the cell's size, mostly for the ions' polarisation beyond it. The motion and its forces are only those within the cell. By the forces that set off that motion, the phonons' mean energy is 53 meV, and so the Huang–Rhys factor is 29. That makes the band 0.67 eV wide at half its height in the cold, and 0.76 eV at 300 K. The two states' parabolas cross 1.7 eV up, which is the classical barrier to capture without light. Any error in HSE06's gap passes into these energies. This capture is at the level (0/−1), 1.04 eV above the valence-band top and 4.70 eV below the conduction-band bottom. That isn't among the levels above, since the state at a charge of 0 misses being stable by 0.30 eV where it comes nearest. In that state, with one unpaired electron and 74% of the atoms' spin on one O, it has 6 O at 1.92 to 1.99 Å, where Zr had 7 O at 2.03 to 2.26 Å (of which 1 O is now 2.86 Å away), and lies 0.3 Å off the site.", "HSE06 often makes so wide a gap too narrow, by a few tenths of an eV or, in the widest, by over 2 eV, so levels may lie further from one edge or both than is given, and one just inside the true gap may be missed.", "The search didn't go past a charge of +1, at which two O are bonded to each other. Such a state can often take a further hole, so a higher charge may be stable."], "on DD-RSH-CAM": ["Our DFT code then relaxed the perfect cell and three of the defect's structures in DD-RSH-CAM, on the same lattice. The perfect cell's atoms moved by up to 0.06 Å, which gained 0.25 eV, and the defect's structures were given the same moves beforehand. The valence-band top and the gap of 6.72 eV are DD-RSH-CAM's by our DFT code for the crystal's own cell, whose atoms were relaxed likewise, but on a k-mesh and with its symmetry kept. That widened the gap by 0.06 eV. DD-RSH-CAM's share of exact exchange falls from 100% at short range to 20% at long range, which is the inverse of the crystal's electronic permittivity, and is half way between at 0.3 Å. Where a band edge is made of d levels whose shell isn't full, DD-RSH-CAM's gap can be far too wide: by 1 to 3 eV in the monoxides from MnO to NiO (Liu et al., 2020, J. Phys.: Condens. Matter 32, 015502). In our tests it is 0.7 eV too wide in TiO₂, whose shell is empty, and in LiCoO₂, whose cobalt has no moment, it is 6.5 eV where HSE06 gives 4.2.", "At each structure's end our DFT code searched for a lower electronic state, with the net spin free. The atoms were held in that search, so it can miss a state that is lower only once they have moved. For the states that count it found none more than 0.03 eV lower.", "With r²SCAN, VASP also relaxed the states that are stable or nearly so in a larger supercell, of 192 atoms whose images lie 14.3 Å apart, and corrected them likewise. That changed their energies by 0.00 eV at +1, +0.02 eV at 0 and +0.03 eV at −1. DD-RSH-CAM wasn't run in that cell, and its energies at those charges are given the same changes. Any other charge takes the change of the nearest one that was repeated.", "As the Fermi level rises through the gap, the defect's charge goes from +1 to −1. (+1/−1) lies 2.06 eV above the valence-band top and 4.66 eV below the conduction-band bottom. It takes more than one electron at once (negative U), and there the charge 0 lies 0.16 eV higher.", "Counting from the valence-band top, the study from r²SCAN's energies, in HSE06's gap of 5.7 eV, has (+1/−1) at 1.17 eV. That puts (+1/−1) 4.53 eV below HSE06's conduction-band bottom.", "At a charge of −1, it has 6 O at 1.89 to 2.15 Å, where Zr had 7 O at 2.03 to 2.29 Å (of which 1 O is now 2.87 Å away). At a charge of +1, it has 6 O at 1.82 to 2.28 Å, where Zr had 7 O at 2.03 to 2.29 Å (of which 1 O is now 2.80 Å away), and lies 0.5 Å off the site, and one O atom has moved 1.1 Å off its site, and two O have formed a bond of 1.45 Å.", "The defect's own relaxation in DD-RSH-CAM gained 0.08 eV at +1, 0.11 eV at 0 and 0.02 eV at −1.", "The following capture's numbers are only for information, and aren't settled, since one of its two states isn't counted as stable. At a charge of 0 the defect can capture an electron from the conduction-band bottom, which frees 4.82 eV. The atoms then move, by 3.3 amu^½ Å in mass-weighted distance, and give 1.63 eV to phonons, so the emission peaks at 3.18 eV. Of that relaxation, 0.36 eV is the correction for the cell's size, mostly for the ions' polarisation beyond it. The motion and its forces are only those within the cell. By the forces that set off that motion, the phonons' mean energy is 52 meV, and so the Huang–Rhys factor is 31. That makes the band 0.69 eV wide at half its height in the cold, and 0.79 eV at 300 K. The two states' parabolas cross 1.6 eV up, which is the classical barrier to capture without light. Any error in DD-RSH-CAM's gap passes into these energies. This capture is at the level (0/−1), 1.90 eV above the valence-band top and 4.82 eV below the conduction-band bottom. That isn't among the levels above, since the state at a charge of 0 misses being stable by 0.16 eV where it comes nearest. In that state, with one unpaired electron and 83% of the atoms' spin on one O, it has 6 O at 1.90 to 1.99 Å, where Zr had 7 O at 2.03 to 2.29 Å (of which 1 O is now 2.91 Å away), and lies 0.4 Å off the site.", "The search didn't go past a charge of +1, at which two O are bonded to each other. Such a state can often take a further hole, so a higher charge may be stable."]}, "run_times": ["HSE06 single point, with a search for lower states, in our DFT code (96 atoms): 25 s on one H100.", "HSE06 relaxation, with a search for lower states, in our DFT code (96 atoms): 19 s on one H200.", "HSE06 band edges of the host in our DFT code (12 atoms): 17 s on 16 vCPUs (AMD EPYC).", "HSE06 relaxation of the host's own cell in our DFT code (12 atoms): 60 s on 8 vCPUs (Intel Xeon).", "HSE06 band edges of the host in our DFT code (12 atoms): 54 s on 8 vCPUs (Intel Xeon).", "HSE06 relaxation, with a search for lower states, in our DFT code, 3 runs (96 atoms): 1,473 to 2,043 s each on 8 vCPUs (AMD EPYC, Intel Xeon).", "DD-RSH-CAM single point, with a search for lower states, in our DFT code (96 atoms): 37 s on one H200.", "DD-RSH-CAM relaxation, with a search for lower states, in our DFT code (96 atoms): 30 s on one H200.", "DD-RSH-CAM band edges of the host in our DFT code (12 atoms): 31 s on 16 vCPUs (AMD EPYC).", "DD-RSH-CAM relaxation of the host's own cell in our DFT code (12 atoms): 119 s on 8 vCPUs (AMD EPYC).", "DD-RSH-CAM band edges of the host in our DFT code (12 atoms): 67 s on 8 vCPUs (AMD EPYC).", "DD-RSH-CAM relaxation, with a search for lower states, in our DFT code, 3 runs (96 atoms): 2,240 to 6,943 s each on 8 vCPUs (Intel Xeon).", "HSE06 single point, with a search for lower states, in our DFT code (96 atoms): 267 s on 8 vCPUs (AMD EPYC).", "DD-RSH-CAM single point, with a search for lower states, in our DFT code (96 atoms): 915 s on 8 vCPUs (Intel Xeon).", "HSE06 single point of a reference in our DFT code, 2 runs (1 to 2 atoms): 11 to 41 s each on 8 vCPUs (AMD EPYC).", "r²SCAN single point, with a search for lower states, in our DFT code, 3 runs (96 atoms): 91 to 179 s each on 8 vCPUs (AMD EPYC, Intel Xeon).", "r²SCAN single point of a reference in our DFT code, 2 runs (1 to 2 atoms): 3 to 8 s each on 8 vCPUs (AMD EPYC).", "G₀W₀ of the host in our DFT code (12 atoms): 27 s on 16 vCPUs (AMD EPYC).", "G₀W₀ of a doped supercell in our DFT code, 2 runs (96 atoms): 166 to 167 s each on 16 vCPUs (Intel Xeon)."]}